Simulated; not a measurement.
{"formula": "CuCo5O8", "space_group": "R-3m", "property": "effective masses", "method": {"name": "r²SCAN+U without spin–orbit coupling or phonons, as the bare bands' conductivity masses, averaged over each edge's carriers at 300 K", "program": "The DFT code and BoltzTraP2 26.3.1", "known_error": "We have no test on magnets, whose masses depend strongly on the functional and the U."}, "notes": ["A carrier's mass is the harmonic mean over directions.", "The distance to the next band is the least at one k-point, among the states within 0.1 eV of the edge.", "The moments are held in their order, which a real crystal may have lost at 300 K. Another order, even of nearly the same energy, can halve or double a heavy mass.", "These masses can depend strongly on the U, and with the same U two codes differed by a quarter in one of our tests. Real carriers in such a crystal may hop as small polarons, which are left out.", "The remaining notes are on the crystal's structure and ground state.", "r²SCAN binds monovalent Cu in oxides too weakly against divalent Cu and the metal, by about 0.1 eV for each Cu atom in our test against measurement. So it makes Cu₂O unstable against CuO and Cu, though the real one is stable.", "r²SCAN+U can choose the wrong magnetic order, or give one to a crystal that really has none."], "caution": "Some of these results are doubtful; see the notes after them.", "structure": {"cell": {"a": 5.727, "c": 14.156}, "sites": [["Cu", "3a", 0, 0, 0], ["Co", "6c", 0, 0, 0.3753], ["Co", "9d", 0.5, 0, 0.5], ["O", "6c", 0, 0, 0.2364], ["O", "18h", 0.1509, 0.8491, 0.0909]], "relaxed_in": "r²SCAN+U (U = 2.3 eV on Co)", "starting_structure": "a calculated one from the Materials Project"}, "values": {"electron_mass_mₑ": 2.5, "electron_masses_by_direction_mₑ": {"in the ab plane": 1.9, "along c": 7.4}, "electron_density_of_states_mass_mₑ": 4.8, "effective_density_of_conduction_states_at_300_K_per_cm3": 2.6e+20, "distance_to_the_next_conduction_band_of_its_spin_eV": 0.24, "hole_mass_mₑ": 2.5, "hole_masses_by_direction_mₑ": {"in the ab plane": 3.5, "along c": 1.6}, "hole_density_of_states_mass_mₑ": 4.1, "effective_density_of_valence_states_at_300_K_per_cm3": 2.1e+20, "distance_to_the_next_valence_band_of_its_spin_eV": 0.0}, "ground_state": {"method": "r²SCAN+U", "program": "dft", "energy_above_hull_meV_per_atom": 8, "magnetic_order": "antiferromagnetic"}, "notes_on_the_results": {"notes": ["Two bands of one spin meet at the valence top, to within 5 meV.", "The gap of these bands, 0.88 eV, is well under HSE06's, 1.93, but HSE06 can overstate the gaps of such compounds, so either may be the nearer.", "The magnetic cell is twice as large as the crystal's primitive cell. That folds the bands, so the next band can be the same one, brought from another wavevector.", "The remaining notes are on the crystal's structure and ground state.", "The crystal's relaxation began in space group C2/m with 28 atoms in the primitive cell, and ended within 0.03 Å of the higher symmetry of space group R-3m.", "One compound that might be among its lowest competing phases, Cu₅Co₁₉O₃₂ (structure by analogy, space group R3m, with 56 atoms in its primitive cell), went uncalculated, so the energy above the hull may be too low.", "The crystal has moments on Cu, which has no U, and in our tests on such compounds the gap in r²SCAN+U was typically a third of HSE06's."]}, "run_times": {"this_property": ["r²SCAN+U single point with band energies, 5 runs (28 atoms, 196 k-points, spin-polarised): from 22 s (bands at 28 k-points) to 1.9 min (bands at 320 k-points) on 16 vCPUs (AMD EPYC), summing to 5.6 min.", "BoltzTraP2, band interpolation and Boltzmann transport (28 atoms, 12 bands, 263 irreducible k-points): 9 s on 4 vCPUs (Intel Xeon).", "Together these used 90 vCPU-minutes."]}}